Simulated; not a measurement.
{"formula": "C10H17AuCuN6O", "space_group": "P-1", "property": "orbital make-up of the electronic states", "method": {"name": "r²SCAN+rVV10, with Löwdin's projections of the states", "program": "our DFT code", "known_error": "In our tests on 61 crystals, our DFT code and VASP agreed within 0.05 eV on a centre and 1 point on a share nine times in ten, but another choice of orbitals often changes a share by 10 to 60% of itself, and typically moves a centre by 0.1 eV, or by 0.3 for an early metal's d and 0.7 for a metal's p."}, "notes": ["Our DFT code projects the states on free atoms' orbitals, made orthogonal by Löwdin's method, and our own script averages over energy, so counts and shares are approximate.", "A shell's centre is the mean energy of the middle 80% of its filled states, over all its element's atoms, and its marks are the means around their 10% and 90% points. Its count includes its share of the bonds, so a formally empty shell has one too.", "What a shell has below the lowest energy that is counted, as in the 2s bands of N, O and F, is left out, so its count can be short.", "Energies are from the valence-band top, and states are counted down to −12 eV. A shell may have gaps between its marks, so its centre is a mean and needn't be a level. Weight in a distant band can pull a mark far out, and the centre too.", "The shares of the highest filled and the lowest empty state are means over any states that are degenerate with them. Those within 0.3 eV can differ, since a flatter band nearby can outweigh that state.", "The rest of the states lies in shells that aren't named, such as most elements' outer s, or in no orbital, as between the atoms. Most metals' empty p shells aren't projected on, so their neighbours' counts and shares take in part of that weight.", "These states are calculated without spin–orbit coupling, which would split Au 5d.", "The remaining notes are on the crystal's structure and ground state.", "r²SCAN binds monovalent Cu in oxides too weakly against divalent Cu and the metal, by about 0.1 eV for each Cu atom in our test against measurement. So it makes Cu₂O unstable against CuO and Cu, though the real one is stable.", "Without a U, the gap in r²SCAN+rVV10 of a compound with moments on an open d shell can be several times too narrow.", "r²SCAN+rVV10 can choose the wrong magnetic order, or give one to a crystal that really has none."], "values": {"filled_shells": {"Cu 3d": {"electrons_per_atom": 9.3, "centre_eV": -2.13, "lower_mark_eV": -4.5, "upper_mark_eV": -0.8}, "Au 5d": {"electrons_per_atom": 9.1, "centre_eV": -6.93, "lower_mark_eV": -10.7, "upper_mark_eV": -4.1}, "C 2p": {"electrons_per_atom": 2.9, "centre_eV": -5.56, "lower_mark_eV": -9.0, "upper_mark_eV": -3.6}, "O 2p": {"electrons_per_atom": 5.1, "centre_eV": -3.68, "lower_mark_eV": -7.1, "upper_mark_eV": -0.9}, "N 2p": {"electrons_per_atom": 3.4, "centre_eV": -4.59, "lower_mark_eV": -7.5, "upper_mark_eV": -3.0}, "H 1s": {"electrons_per_atom": 0.6, "centre_eV": -5.76, "lower_mark_eV": -9.7, "upper_mark_eV": -3.5}}, "shares_within_0.3_eV_of_the_valence_band_top_percent": {"Cu 3d": 33, "O 2p": 26, "N 2p": 26, "H 1s": 7, "C 2p": 3, "the rest": 7}, "shares_within_0.3_eV_of_the_conduction_band_bottom_percent": {"Cu 3d": 27, "N 2p": 20, "C 2p": 15, "O 2p": 8, "Au 5d": 7, "H 1s": 2, "the rest": 23}, "shares_of_the_highest_filled_state_percent": {"Cu 3d": 32, "N 2p": 26, "O 2p": 26, "H 1s": 7, "C 2p": 3, "the rest": 7}, "shares_of_the_lowest_empty_state_percent": {"Cu 3d": 54, "N 2p": 17, "O 2p": 15, "H 1s": 4, "C 2p": 3, "the rest": 7}}, "structure": {"cell": {"a": 8.229, "b": 9.976, "c": 10.027, "alpha": 66.08, "beta": 77.47, "gamma": 80.81}, "sites": [["Cu", "2i", 0.0142, 0.3379, 0.0695], ["Au", "2i", 0.2794, 0.4268, 0.5315], ["C", "2i", 0.0398, 0.9617, 0.788], ["C", "2i", 0.1027, 0.0551, 0.2755], ["C", "2i", 0.1332, 0.6138, 0.4922], ["C", "2i", 0.1439, 0.3488, 0.733], ["C", "2i", 0.2576, 0.82, 0.929], ["C", "2i", 0.2539, 0.8085, 0.6961], ["C", "2i", 0.2864, 0.2384, 0.2413], ["C", "2i", 0.3167, 0.1339, 0.0584], ["C", "2i", 0.4196, 0.2359, 0.583], ["C", "2i", 0.4196, 0.5028, 0.3306], ["O", "2i", 0.1556, 0.5001, 0.992], ["N", "2i", 0.0398, 0.7165, 0.4785], ["N", "2i", 0.067, 0.3037, 0.8509], ["N", "2i", 0.1478, 0.8223, 0.8299], ["N", "2i", 0.1954, 0.1816, 0.1658], ["N", "2i", 0.4986, 0.1242, 0.619], ["N", "2i", 0.5086, 0.5414, 0.2179], ["H", "2i", 0.0076, 0.0161, 0.1118], ["H", "2i", 0.0555, 0.078, 0.3752], ["H", "2i", 0.112, 0.0532, 0.7088], ["H", "2i", 0.1822, 0.8294, 0.0289], ["H", "2i", 0.1779, 0.8076, 0.6205], ["H", "2i", 0.1866, 0.9547, 0.3059], ["H", "2i", 0.1963, 0.2786, 0.3166], ["H", "2i", 0.2521, 0.4912, 0.9204], ["H", "2i", 0.2523, 0.0908, 0.0022], ["H", "2i", 0.3383, 0.911, 0.8716], ["H", "2i", 0.3335, 0.7156, 0.9608], ["H", "2i", 0.3333, 0.9005, 0.6397], ["H", "2i", 0.3327, 0.7059, 0.7284], ["H", "2i", 0.3552, 0.3297, 0.159], ["H", "2i", 0.3716, 0.1507, 0.3037], ["H", "2i", 0.3819, 0.2275, 0.9759], ["H", "2i", 0.4061, 0.0479, 0.1171]], "relaxed_in": "r²SCAN+rVV10", "starting_structure": "a measured one from the Crystallography Open Database"}, "ground_state": {"method": "r²SCAN+rVV10", "program": "our DFT code", "energy_above_hull_meV_per_atom": 291, "magnetic_order": "antiferromagnetic"}, "notes_on_the_results": {"notes": ["The remaining notes are on the crystal's structure and ground state.", "Its volume ends 8% smaller than in the measured structure from which it began. The calculation leaves out thermal and zero-point expansion."]}, "run_times": {"this_property": ["Our DFT code, r²SCAN+rVV10 single point with density of states (144 atoms, 3×3×3 k-mesh, 150-point k-mesh for the density of states, spin-polarised): 40 min on 16 vCPUs (Intel Xeon)."]}}